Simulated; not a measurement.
{"formula": "C32H26N2O4", "space_group": "P-1", "property": "refractive index and optical absorption", "method": {"name": "r²SCAN+rVV10 by independent particles, moved to HSE06's gap, without excitons, local fields, phonons or spin–orbit coupling", "program": "dft", "known_error": "In our tests on three crystals of molecules or rare-gas atoms the refractive index was 6 to 9% too high, partly because their relaxed cells are denser than the measured ones."}, "notes": ["Local fields, which are strong in a molecule or a molecular ion, would lower the index most along its bonds, and can halve the birefringence, though they hardly changed a carbonate's.", "The onsets rest on HSE06's gap, which is too narrow in such crystals, and leave out excitons, which lower a real edge and so take back much of that error, or reverse it. In our two tests, that gap lay 0.3 and 0.4 eV above the measured edge of absorption.", "Coordinates of k are in the reciprocal axes of the conventional cell."], "caution": "The crystal's structure or ground state is in some doubt; see the notes after the results.", "structure": {"cell": {"a": 4.524, "b": 8.837, "c": 14.185, "alpha": 76.12, "beta": 87, "gamma": 82.92}, "sites": [["C", "2i", 0.0277, 0.0321, 0.0937], ["C", "2i", 0.0618, 0.0605, 0.1848], ["C", "2i", 0.0713, 0.539, 0.3346], ["C", "2i", 0.0775, 0.5878, 0.593], ["C", "2i", 0.1439, 0.722, 0.6358], ["C", "2i", 0.149, 0.4005, 0.8279], ["C", "2i", 0.1942, 0.8738, 0.9734], ["C", "2i", 0.216, 0.9082, 0.0657], ["C", "2i", 0.2726, 0.9701, 0.2489], ["C", "2i", 0.2909, 0.8474, 0.5622], ["C", "2i", 0.3208, 0.2442, 0.7082], ["C", "2i", 0.3744, 0.305, 0.8951], ["C", "2i", 0.3879, 0.752, 0.9503], ["C", "2i", 0.3976, 0.3352, 0.9854], ["C", "2i", 0.4329, 0.8168, 0.1315], ["C", "2i", 0.4578, 0.8491, 0.223], ["H", "2i", 0.0671, 0.2275, 0.3368], ["H", "2i", 0.0699, 0.365, 0.4686], ["H", "2i", 0.0765, 0.8449, 0.793], ["H", "2i", 0.1561, 0.6187, 0.3718], ["H", "2i", 0.1614, 0.8859, 0.4961], ["H", "2i", 0.2521, 0.4869, 0.2945], ["H", "2i", 0.2823, 0.5341, 0.5636], ["H", "2i", 0.2458, 0.4262, 0.007], ["H", "2i", 0.2944, 0.9921, 0.32], ["H", "2i", 0.2854, 0.6764, 0.6992], ["H", "2i", 0.3092, 0.9506, 0.5904], ["H", "2i", 0.3769, 0.7224, 0.881], ["H", "2i", 0.5134, 0.8024, 0.5407], ["O", "2i", 0.0224, 0.493, 0.1515], ["O", "2i", 0.2929, 0.2201, 0.6279], ["N", "2i", 0.1392, 0.365, 0.7374]], "relaxed_in": "r²SCAN+rVV10", "starting_structure": "a measured one from the Crystallography Open Database"}, "values": {"refractive_index_at_long_wavelengths": 2.12, "electronic_permittivity": 4.68, "refractive_index_at_589_nm": 2.08, "refractive_index_at_589_nm_by_polarisation": {"at 12° from a": 1.43, "at 25° from b": 2.2, "at 4° from c": 2.41}, "birefringence_at_long_wavelengths": 1.068, "birefringence_at_589_nm": 0.979, "abbe_number": null, "onset_of_direct_absorption_at_1_per_μm_eV": 1.39, "onset_above_band_gap_eV": 0.01, "onset_of_direct_absorption_at_10_per_μm_eV": 1.56, "direct_absorption_at_589_nm_per_μm": 10, "efficiency_of_an_ideal_solar_cell_0.5_μm_thick_by_direct_absorption_percent": 30.1}, "ground_state": {"method": "r²SCAN+rVV10", "program": "dft", "energy_above_hull_meV_per_atom": 130, "magnetic_order": "none"}, "notes_on_the_results": {"notes": ["Every transition is moved up by 0.40 eV, which makes the least direct gap 1.39 eV, as in HSE06. That is also its band gap, to within 0.02 eV.", "The transition across r²SCAN+rVV10's least direct gap, at the zone-boundary point k = (0.5, 0.5, 0), is weak: its Kane energy 2|p|²/m is 0.84 eV, as a mean over polarisations. The first transition at that point whose mean Kane energy is 1 eV or more lies 2.11 eV higher.", "Some polarisation reaches 1 per μm at 1.39 eV, but from 2.48 to 2.68 eV none does, and only at 3.24 eV do they all. The first polarisation lies at 36° from a and the last at 34° from b, 75° apart. In between, the strongest absorption falls back to 0.00 per μm, at 2.50 eV.", "Up to 8 eV, the mean ε₂, smoothed by 0.1 eV, has 5 peaks, of which the lowest in energy and the most prominent are 4.2 at 1.6 eV, 3.4 at 2.3 eV, 2.1 at 3.4 eV and 4.2 at 4.8 eV.", "Light of 589 nm lies above the direct gap, so the index there is the real part of a complex one, which we haven't tested and which can change fast with the wavelength. The mean index doesn't rise from 656 nm to 486, where it is 2.01 and 1.34, so it has no Abbe number.", "The mean indices, the absorption, its onsets and the efficiency are from n and k averaged over the three principal polarisations, whose permittivities are the eigenvalues of the complex tensor. The electronic permittivity is the mean of those eigenvalues in the static limit, and so needn't be the mean index squared. At 589 nm the three polarisations have indices of 1.52, 2.27 and 2.46, and coefficients 4πk/λ of 1.0, 0.39 and 29 per μm. The principal polarisations aren't all linear here, so their indices differ from those of linear ones, which give the birefringence. The onsets that are given for single polarisations are for linear ones, which needn't be these. Where the polarisations differ much, a real film or powder can be far from their mean, depending on its grains' size and orientation.", "Sunlight (AM1.5G) offers 33.7 mA/cm² above the band gap of 1.38 eV, of which a film 500 nm thick on a mirror, with no reflection at its front, absorbs 30.3. With only the radiative loss of a perfect absorber with that gap, a film's efficiency would be 30.1%.", "At photon energies where a polarisation has a negative ε₁ and an ε₂ under 0.05, it reflects light and hardly absorbs it, so its k counts as zero in the absorption, the onsets and the efficiency. That holds for a uniform film, and for these smeared lines, which have no far tails. Lines with tails could absorb much of that light, and so could a film of very fine grains, unless all three ε₁ are negative. Counting that k would raise the efficiency from 30.1 to 32.4%.", "The remaining notes are on the crystal's structure and ground state.", "In our tests on crystals of molecules, so narrow a gap in r²SCAN+rVV10 was typically 25 to 40% narrower than HSE06's, which may itself be too narrow."]}, "run_times": {"this_property": ["HSE06 single point with band energies (64 atoms, 30 k-points, bands at 6 k-points): 58 s on 32 vCPUs (Intel Xeon).", "r²SCAN+rVV10 single point with independent-particle optics (64 atoms, 36 k-points, 18-point k-mesh for the optics, 236 bands, k·p interpolation between the k-points): 25 s on 16 vCPUs (AMD EPYC).", "r²SCAN+rVV10 single point with independent-particle optics (64 atoms, 36 k-points, 1 k-point for the optics, 75 empty bands): 19 s on 16 vCPUs (AMD EPYC).", "Together these used 43 vCPU-minutes."]}}